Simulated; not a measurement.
{"formula": "Ce5AgSn3", "space_group": "P6_3/mcm", "property": "surface energy and work function", "of": {"face": "(1 0 -1 1)", "terminations": ["Sn, with Ce at 0.23 Å beneath it as cut", "Ce, with Ag at 0.17 Å beneath it as cut"]}, "method": {"name": "r²SCAN on a slab", "program": "dft", "known_error": "In our r²SCAN tests on four faces of Fe and Ni, work functions were 0.25 to 1.0 eV too low, and Fe's mean surface energy matched measurement; other magnets' are untested."}, "notes": ["The slab was started in the crystal's magnetic order, and no other was tried at the face.", "Its f electrons can settle in other orbitals than the crystal's, which isn't checked directly. In our tests that moved a metal's surface energy by about 0.1 J/m², and made an oxide's far too high.", "The surface stress is rough: in our test on one face of a metal, it went from 0.8 to 1.9 N/m with the mesh and the thickness.", "The moments are sizes, for each element's outermost atoms, however deep those lie. Each is within a sphere whose radius is about 0.4 of its atom's shortest bond, so a change in that bond at the face changes the value by that alone.", "The cut breaks 16.5 Ce–Sn (3.25 to 3.47 Å), 9.7 Ce–Ce (3.31 to 3.86 Å), 2.9 Ce–Ag (3.19 Å) and 1.0 Ag–Ag (3.31 Å) bonds per nm², for the two new faces together.", "The slab's two sides differ, so its energy and stress are their means, and any pair of numbers is in the order of the terminations.", "The slab is bare and stoichiometric. A learned potential (PET-OMat) chose its cut and starting positions, from which r²SCAN relaxed it, with its middle held. A reconstruction may have been missed, and no other thickness was tried.", "The values leave out spin–orbit coupling.", "The remaining notes are on the crystal's structure and ground state.", "r²SCAN leaves the 4f electron of trivalent Ce at the Fermi level, which can make an insulator a metal. A partly filled 4f shell has several states in r²SCAN, and a calculation can end in one that is up to 0.1 eV per atom above the lowest.", "r²SCAN can give a metal moments that are too large, or that the real one lacks, and can choose the wrong order."], "caution": "Some of these results are doubtful; see the notes after them.", "structure": {"cell": {"a": 9.652, "c": 6.619}, "sites": [["Ce", "4d", "1/3", "2/3", 0], ["Ce", "6g", 0.2831, 0, 0.25], ["Ag", "2b", 0, 0, 0], ["Sn", "6g", 0.6283, 0, 0.25]], "relaxed_in": "r²SCAN", "starting_structure": "a calculated one from the Materials Project", "slab": {"atoms": 36, "thickness_A": 10.4, "surface_cell": {"a": 9.65, "b": 11.7, "gamma": 65.6}}}, "values": {"mean_surface_energy_J_per_m2": 0.97, "work_function_eV": [3.16, 2.86], "mean_tensile_surface_stress_averaged_over_directions_N_per_m": 1.3, "outer_atoms_move_out_from_slab_middle_A": [{"Sn": -0.85}, {"Ce": 0.1}], "moment_within_spheres_of_topmost_atoms_μB": [{"Ce": 1.32}, {"Ce": 1.4}], "their_moment_within_spheres_in_the_crystal_μB": [{"Ce": 1.35}, {"Ce": 1.08}]}, "ground_state": {"method": "r²SCAN", "program": "dft", "energy_above_hull_meV_per_atom": 14, "magnetic_order": "ferromagnetic"}, "notes_on_the_results": {"notes": ["Those differ slightly, which adds to the error of any difference between the runs, and can by itself fail a check.", "Relaxing forms new Ce–Ce bonds of 2.98 Å in place of severed ones.", "It moves Ce atoms by up to 2.7 Å, so the values are of a face that has rearranged, and may no longer end as it was cut."]}, "run_times": {"this_property": ["The learned potential PET-OMat, first guess at the structure, which DFT may not use (18 atoms): 8 s on 4 vCPUs (AMD EPYC).", "The learned potential PET-OMat, screening and relaxations of candidate slabs, 4 runs (at most 96 atoms): from 2.0 min (1 face) to 5.8 min (11 faces) on 16 vCPUs, summing to 13 min.", "r²SCAN relaxation in a fixed cell, 2 runs (36 atoms, 16 k-points, spin-polarised, cell with vacuum): 47 min (14 steps) and 82 min (50 steps) on 16 vCPUs.", "r²SCAN relaxation in a fixed cell (72 atoms, 12 k-points, spin-polarised, cell with vacuum, 16 steps): 50 min on 32 vCPUs (Intel Xeon).", "r²SCAN single point, 3 runs (spin-polarised): from 7.9 min (18 atoms, 390 k-points) to 32 min (36 atoms, 30 k-points, cell with vacuum) on 16 vCPUs, summing to 69 min.", "r²SCAN single point (72 atoms, 24 k-points, spin-polarised, cell with vacuum): 67 min on 32 vCPUs (Intel Xeon).", "r²SCAN relaxation in a fixed cell, unfinished (72 atoms, 12 k-points, spin-polarised, cell with vacuum): 5.2 h on 32 vCPUs (AMD EPYC).", "r²SCAN relaxation in a fixed cell, with its SCF unconverged, 2 runs (72 atoms, 8 k-points, spin-polarised, cell with vacuum): 2.3 to 4.9 h each on 32 vCPUs.", "r²SCAN relaxation in a fixed cell, with its SCF unconverged, 4 runs (36 atoms, spin-polarised, cell with vacuum): from 27 min (16 k-points) to 82 min (24 k-points, 2 steps) on 16 vCPUs, summing to 3.9 h.", "r²SCAN relaxation in a fixed cell, out of memory, 2 runs (spin-polarised, cell with vacuum): 2 s (36 atoms, 24 k-points) and 7 s (72 atoms, 8 k-points) on 32 vCPUs.", "r²SCAN relaxation in a fixed cell, 2 runs (36 atoms, spin-polarised, cell with vacuum): 3.7 h (24 k-points, 7 steps) and 3.9 h (16 k-points, 13 steps) on 32 vCPUs (Intel Xeon).", "r²SCAN single point, with its SCF unconverged, 2 runs (36 atoms, spin-polarised, cell with vacuum): 40 min (36 k-points) and 1.9 h (54 k-points) on 16 vCPUs.", "r²SCAN single point, 3 runs (36 atoms, spin-polarised): from 67 min (240 k-points) to 2.9 h (36 k-points, cell with vacuum) on 32 vCPUs (Intel Xeon), summing to 6.8 h.", "r²SCAN single point, 2 runs (18 atoms, spin-polarised): 11 min (360 k-points) and 41 min (432 k-points) on 16 vCPUs (Intel Xeon).", "Together these used 1092 vCPU-hours.", "These runs were for 8 cuts of its faces together."]}}